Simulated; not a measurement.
{"material": "amorphous SiO₂/largely crystalline HfO₂ with an oxide layer of 75% Ge and 25% Ca", "family": "dipole layers between amorphous silica and largely crystalline hafnia", "design": {"dopant": "Ge", "codopant": "Ca", "share": 25}, "added_cations_1e14_per_cm2": {"Ca": 1.81, "Ge": 5.44}, "method": "Learned potentials made this structure. NEP89 quenched the two films, and PET-MAD relaxed them, and then, with every mass set to 25 u, melted the middle of the stack at 5000 K, held it at 3200 K for 4.5 ps, cooled it to 1400 K in 9 ps and then to 100 K, and relaxed it. r²SCAN at 500 eV (PAW, Γ point, dipole correction) then relaxed it for up to 12 steps, towards 0.12 eV/Å. Atoms tagged 0 stayed where the potentials put them, and those tagged 2 moved as one body. The undoped stacks' and crystalline oxides' values were calculated beforehand in the DFT code, with the same PAW files. A threshold shift is the vacuum step of a blank, which is the same stack with a layer of HfO₂, less this stack's.", "check_against_measurements": "This method missed its check: for six elements, differences between mean shifts were 0.32 V off, where 0.25 was allowed and predicting no change gives 0.44. That supports a large change's direction, and not its size. The other quantities are unchecked. No measured shift was compared for Ca. No measured shift was compared for Ge.", "limits": "There is no silicon channel, gate metal or fixed charge, and the layer was put at the interface by hand. The potentials have no explicit long-range electrostatics. PET-MAD's energies favour large dipoles more than r²SCAN's do, so it probably exaggerates differences between layers. The slab's free faces can set its gap. The melt's height is fixed by an assumed volume for each oxide, which the added thickness mostly repeats.", "note": "This is one small glass. Its step scatters from glass to glass by 0.6 to 1.2 V, depending on the layer, so only the mean of many is a prediction. A state's shares are as the DFT code divides it among the atoms, and another division would give other shares.", "zero_of_the_shifts": "The blank only adds HfO₂ to HfO₂, which should shift nothing, yet its vacuum step lies 0.26 ± 0.05 V from that of the stack with no layer, for an unknown cause. So the zero of these shifts is unsure by about that much, and those from the blank were mostly more negative than the measured ones. This layer's mean shift is negative from the blank and positive from the stack with no layer, so the calculation doesn't show which way it moves a threshold.", "threshold_shift_of_all_cells_V": {"mean": -0.26, "standard_error": 0.087, "cells": 128, "mean_from_the_stack_with_no_layer": 0.005}, "r2SCAN": {"vacuum_step_hafnia_less_silica_eV": 0.064, "slab_gap_eV": 3.117, "highest_filled_state_shares": {"O": 0.94, "Si": 0.0, "Hf": 0.06, "Ge": 0.0, "Ca": 0.0}, "lowest_empty_state_shares": {"O": 0.62, "Si": 0.26, "Hf": 0.02, "Ge": 0.08, "Ca": 0.02}, "threshold_shift_V": -1.691, "largest_force_left_eV_per_angstrom": 0.082, "dopants": {"Ca": {"effective_coordination_number": 4.27, "oxygen_bond_angstrom": 2.268, "share_of_its_oxygens_on_Si": 0.43, "share_of_its_oxygens_on_Hf": 0.29}, "Ge": {"effective_coordination_number": 3.91, "oxygen_bond_angstrom": 1.758, "share_of_its_oxygens_on_Si": 0.41, "share_of_its_oxygens_on_Hf": 0.5}}, "Si_O_Si_bridges": 41, "oxygens_on_one_Si": 13, "O_O_bonds": 0}, "structure_from_the_learned_potentials": {"cell_angstrom": [10.5, 10.5, 29.0], "elements": "O O O Si O Si Si Si O O O O O O Si O Si Si O O O O O O Si O Si O O Si Si Si O Si O O O Si Si O O O O O O O O Si O O O Si O Si O O O O O O Si O Si O Si O Si O Si O Si O O O O O O O Hf O O O O O O Hf Hf Hf O Hf O Hf O O Hf O O O O O O O O O O Hf O O Hf O O O O Hf O Hf Hf O O O O Hf O Hf O O Hf O O O Hf Hf O O Hf Hf Hf Hf O Hf Hf O O Hf Ge Ge O O O Ge Ca O O O O Ca O Ge O O O O O Ge Ge O", "tags": "1010001111111110011110001100010101011111001110111010111000000010011100001121121121221222111112221212112112221122111122222121122111112122222122211111111111111111111111", "positions_angstrom": [[5.493, 9.829, 9.802], [4.009, 0.845, 5.794], [5.69, 10.444, 12.247], [4.506, 9.771, 5.909], [3.148, 3.468, 6.262], [2.521, 4.906, 6.858], [1.053, 6.269, 10.67], [8.31, 3.087, 9.005], [6.12, 1.611, 10.348], [7.639, 4.775, 12.313], [7.189, 2.207, 12.619], [0.438, 10.472, 12.013], [2.097, 5.084, 10.455], [9.094, 9.019, 13.213], [3.564, 4.815, 9.776], [4.399, 2.02, 8.154], [7.486, 9.611, 6.1], [5.387, 2.582, 9.303], [8.246, 0.191, 11.403], [3.151, 10.449, 11.469], [6.856, 9.678, 15.062], [7.993, 0.663, 5.959], [10.472, 0.589, 6.344], [8.596, 8.468, 5.686], [5.306, 9.209, 15.238], [6.63, 6.992, 11.514], [9.773, 7.464, 6.242], [3.448, 8.718, 5.198], [9.188, 4.302, 8.372], [4.622, 9.772, 11.207], [3.411, 1.947, 6.857], [6.803, 6.024, 12.832], [0.634, 7.739, 5.353], [6.832, 0.963, 11.664], [2.069, 1.305, 7.515], [10.492, 6.044, 11.739], [0.132, 6.929, 14.474], [9.478, 9.701, 11.793], [8.316, 3.317, 12.171], [4.237, 3.405, 10.121], [2.666, 6.396, 6.15], [0.243, 10.16, 8.739], [9.575, 8.7, 10.489], [5.399, 5.557, 13.478], [9.598, 3.206, 13.09], [9.349, 5.873, 6.169], [6.706, 3.347, 8.68], [1.971, 10.319, 12.622], [1.234, 7.564, 9.744], [8.902, 1.745, 8.238], [4.595, 5.766, 10.508], [9.834, 4.478, 6.883], [1.984, 8.779, 13.178], [4.103, 4.965, 14.243], [8.612, 3.054, 10.579], [1.863, 9.152, 7.038], [10.144, 7.732, 7.819], [6.03, 9.548, 5.328], [9.42, 3.087, 6.078], [0.948, 4.583, 7.032], [9.185, 1.55, 6.637], [3.348, 5.159, 8.215], [5.379, 7.134, 10.483], [7.209, 9.273, 7.663], [2.166, 7.961, 5.924], [2.887, 6.046, 13.782], [0.013, 8.584, 9.172], [3.79, 3.445, 13.73], [1.078, 0.036, 7.399], [4.611, 9.432, 7.507], [5.838, 8.989, 8.461], [5.655, 7.423, 8.85], [0.462, 7.774, 20.127], [3.606, 9.361, 18.141], [1.639, 4.323, 23.75], [8.266, 0.965, 19.803], [8.347, 7.645, 19.957], [4.078, 0.814, 23.8], [9.753, 0.6, 18.526], [6.841, 4.661, 15.762], [1.674, 2.576, 21.793], [2.888, 4.153, 19.1], [1.638, 0.823, 23.746], [6.891, 7.817, 23.75], [0.562, 9.469, 18.244], [5.516, 4.317, 22.276], [0.267, 4.32, 22.274], [8.184, 6.066, 23.374], [0.531, 4.317, 20.136], [4.416, 4.499, 17.794], [2.902, 7.792, 20.046], [9.681, 4.321, 18.416], [5.878, 5.884, 17.984], [4.081, 4.316, 23.8], [5.515, 0.815, 22.278], [9.328, 0.819, 23.802], [3.29, 6.354, 18.005], [1.676, 9.568, 21.792], [6.353, 0.117, 17.674], [9.331, 4.318, 23.8], [2.592, 7.978, 15.91], [8.487, 9.437, 18.308], [9.647, 2.571, 21.984], [2.924, 1.018, 19.119], [8.349, 6.089, 17.909], [8.182, 9.566, 23.376], [9.652, 9.571, 21.986], [4.399, 2.566, 21.987], [6.998, 9.611, 19.695], [8.284, 4.372, 19.867], [6.926, 6.068, 21.791], [9.65, 6.068, 21.981], [5.868, 7.915, 20.076], [1.888, 6.128, 19.64], [0.585, 0.75, 20.178], [7.065, 6.509, 16.387], [8.181, 2.568, 23.377], [4.4, 9.565, 21.984], [6.927, 9.562, 21.793], [6.89, 4.32, 23.747], [1.64, 7.817, 23.744], [1.704, 2.559, 19.686], [1.676, 6.065, 21.788], [9.693, 7.774, 18.501], [5.384, 7.948, 16.419], [4.401, 6.066, 21.984], [0.264, 0.821, 22.277], [5.727, 0.778, 20.129], [0.226, 2.488, 18.292], [5.71, 4.343, 20.14], [2.03, 9.506, 19.667], [6.815, 2.589, 19.656], [9.332, 7.816, 23.797], [1.331, 3.248, 14.925], [0.267, 7.817, 22.272], [5.519, 7.815, 22.277], [2.931, 6.065, 23.372], [2.93, 2.567, 23.375], [4.08, 7.815, 23.801], [7.038, 6.071, 19.715], [2.932, 9.564, 23.374], [6.924, 2.566, 21.794], [6.887, 0.816, 23.747], [4.356, 0.865, 17.62], [7.792, 3.313, 16.262], [3.719, 7.858, 17.263], [4.161, 4.966, 15.852], [4.605, 8.411, 14.006], [3.397, 2.165, 16.38], [7.454, 0.326, 16.285], [0.495, 4.943, 13.729], [5.306, 2.677, 18.125], [2.195, 0.92, 13.813], [8.626, 7.865, 16.111], [0.394, 6.031, 18.217], [10.124, 1.934, 14.818], [7.971, 2.868, 17.961], [9.161, 7.73, 14.423], [7.57, 6.793, 14.083], [7.154, 1.89, 15.46], [4.412, 10.383, 15.804], [4.351, 8.175, 11.212], [9.185, 0.585, 16.468], [2.786, 2.38, 14.754], [2.939, 7.773, 14.221], [9.45, 3.856, 16.184]]}, "structure_after_r2SCAN": {"cell_angstrom": [10.5, 10.5, 29.0], "elements": "O O O Si O Si Si Si O O O O O O Si O Si Si O O O O O O Si O Si O O Si Si Si O Si O O O Si Si O O O O O O O O Si O O O Si O Si O O O O O O Si O Si O Si O Si O Si O Si O O O O O O O Hf O O O O O O Hf Hf Hf O Hf O Hf O O Hf O O O O O O O O O O Hf O O Hf O O O O Hf O Hf Hf O O O O Hf O Hf O O Hf O O O Hf Hf O O Hf Hf Hf Hf O Hf Hf O O Hf Ge Ge O O O Ge Ca O O O O Ca O Ge O O O O O Ge Ge O", "tags": "1010001111111110011110001100010101011111001110111010111000000010011100001121121121221222111112221212112112221122111122222121122111112122222122211111111111111111111111", "positions_angstrom": [[5.544, 9.851, 9.781], [4.009, 0.845, 5.794], [5.682, 10.488, 12.203], [4.506, 9.771, 5.909], [3.148, 3.468, 6.262], [2.521, 4.906, 6.858], [1.02, 6.262, 10.704], [8.291, 3.092, 8.974], [6.111, 1.633, 10.288], [7.735, 4.818, 12.282], [7.124, 2.28, 12.542], [0.457, 10.56, 11.802], [2.058, 5.085, 10.436], [9.171, 9.218, 13.162], [3.533, 4.832, 9.784], [4.399, 2.02, 8.154], [7.486, 9.611, 6.1], [5.381, 2.62, 9.277], [8.234, 0.276, 11.319], [3.174, 10.508, 11.325], [6.806, 9.698, 14.763], [7.993, 0.663, 5.959], [10.472, 0.589, 6.344], [8.596, 8.468, 5.686], [5.252, 9.263, 14.983], [6.672, 7.005, 11.39], [9.773, 7.464, 6.242], [3.448, 8.718, 5.198], [9.188, 4.302, 8.372], [4.636, 9.799, 11.159], [3.411, 1.947, 6.857], [6.862, 6.072, 12.721], [0.634, 7.739, 5.353], [6.811, 1.011, 11.616], [2.069, 1.305, 7.515], [10.426, 6.018, 11.732], [0.175, 7.066, 14.358], [9.484, 9.811, 11.691], [8.314, 3.319, 12.118], [4.238, 3.433, 10.105], [2.666, 6.396, 6.15], [0.243, 10.16, 8.739], [9.512, 8.726, 10.449], [5.435, 5.656, 13.333], [9.606, 3.099, 12.988], [9.349, 5.873, 6.169], [6.697, 3.371, 8.626], [1.97, 10.375, 12.448], [1.198, 7.568, 9.777], [8.902, 1.745, 8.238], [4.539, 5.802, 10.514], [9.834, 4.478, 6.883], [1.945, 8.829, 12.976], [4.127, 5.016, 14.06], [8.59, 3.061, 10.532], [1.863, 9.152, 7.038], [10.144, 7.732, 7.819], [6.03, 9.548, 5.328], [9.42, 3.087, 6.078], [0.948, 4.583, 7.032], [9.185, 1.55, 6.637], [3.348, 5.159, 8.215], [5.362, 7.143, 10.457], [7.209, 9.273, 7.663], [2.166, 7.961, 5.924], [2.9, 6.072, 13.569], [-0.002, 8.584, 9.175], [3.896, 3.487, 13.511], [1.078, 0.036, 7.399], [4.611, 9.432, 7.507], [5.838, 8.989, 8.461], [5.655, 7.423, 8.85], [0.35, 7.854, 19.755], [3.568, 9.42, 17.877], [1.476, 4.387, 23.38], [8.159, 1.078, 19.462], [8.25, 7.678, 19.564], [3.915, 0.878, 23.43], [9.656, 0.672, 18.199], [6.924, 4.751, 15.378], [1.512, 2.64, 21.424], [2.78, 4.205, 18.836], [1.475, 0.887, 23.377], [6.728, 7.882, 23.381], [0.49, 9.552, 17.855], [5.353, 4.381, 21.907], [0.105, 4.384, 21.905], [8.021, 6.13, 23.005], [0.386, 4.368, 19.769], [4.394, 4.537, 17.648], [2.779, 7.861, 19.719], [9.603, 4.38, 18.085], [5.862, 5.948, 17.638], [3.918, 4.38, 23.431], [5.353, 0.879, 21.908], [9.166, 0.883, 23.433], [3.282, 6.392, 17.766], [1.514, 9.632, 21.423], [6.312, 0.136, 17.366], [9.169, 4.382, 23.431], [2.566, 8.019, 15.702], [8.439, 9.532, 18.048], [9.484, 2.635, 21.615], [2.818, 1.074, 18.825], [8.324, 6.082, 17.564], [8.019, 9.63, 23.006], [9.489, 9.635, 21.617], [4.236, 2.63, 21.618], [6.879, 9.657, 19.342], [8.168, 4.402, 19.546], [6.763, 6.132, 21.422], [9.487, 6.132, 21.612], [5.754, 7.972, 19.694], [1.784, 6.196, 19.304], [0.454, 0.814, 19.821], [7.036, 6.559, 16.092], [8.018, 2.632, 23.008], [4.238, 9.629, 21.615], [6.764, 9.626, 21.424], [6.728, 4.384, 23.378], [1.477, 7.881, 23.374], [1.596, 2.611, 19.335], [1.514, 6.129, 21.419], [9.613, 7.844, 18.111], [5.35, 8.011, 16.161], [4.238, 6.13, 21.615], [0.102, 0.886, 21.908], [5.593, 0.825, 19.742], [0.164, 2.54, 17.898], [5.544, 4.426, 19.722], [1.913, 9.571, 19.324], [6.77, 2.647, 19.298], [9.169, 7.88, 23.427], [1.42, 3.348, 14.675], [0.105, 7.881, 21.903], [5.356, 7.879, 21.908], [2.769, 6.129, 23.003], [2.768, 2.631, 23.006], [3.918, 7.879, 23.431], [6.971, 6.129, 19.372], [2.769, 9.628, 23.005], [6.761, 2.63, 21.425], [6.725, 0.881, 23.378], [4.317, 0.904, 17.388], [7.796, 3.346, 15.867], [3.715, 7.9, 17.04], [4.195, 4.987, 15.658], [4.536, 8.462, 13.769], [3.334, 2.196, 16.174], [7.359, 0.395, 15.952], [0.237, 4.954, 13.827], [5.289, 2.706, 17.807], [2.167, 0.988, 13.629], [8.621, 7.98, 15.952], [0.34, 6.089, 17.844], [10.343, 1.857, 14.646], [7.941, 2.978, 17.586], [9.212, 7.876, 14.294], [7.638, 6.929, 13.895], [6.968, 1.954, 15.199], [4.39, 10.464, 15.535], [4.345, 8.208, 11.146], [9.083, 0.658, 16.133], [2.858, 2.457, 14.524], [2.886, 7.792, 14.016], [9.468, 3.873, 15.773]]}, "run_times": ["melt and quench of 2 cells with the learned potential PET-MAD, 64 runs (166 atoms): 2,285 to 4,811 s each on 4 vCPUs (AMD EPYC, Intel Xeon).", "r²SCAN relaxation, 128 runs (166 atoms): 95 to 694 s each on 16 vCPUs (AMD EPYC, Intel Xeon).", "HSE06 single point, 4 runs (166 atoms): 393 to 558 s each on 16 vCPUs (AMD EPYC)."]}